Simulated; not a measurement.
{"formula": "YCuSe2", "space_group": "P2/m", "property": "point defect", "of": {"defect": "As on Se's site", "site": ["Se", "2n", 0.2557, 0.5, 0.1711]}, "method": {"name": "HSE06 supercell at one k-point, with the atoms held where r²SCAN left them after a search in PBEsol, and corrected for its size", "program": "VASP 6.6.1, with our DFT code for the band gap and the permittivities, and pydefect 0.10.1 for the correction"}, "notes": ["Only the nearest neighbours are listed, so longer bonds may be left out.", "The remaining notes are on the crystal's structure and ground state.", "r²SCAN puts Cu's and Ag's filled d levels too high, so such a compound's gap is typically 0.6 to 1.1 eV too narrow, and can close."], "caution": "Some of these results are doubtful; see the notes after them.", "values": {"host_band_gap_eV": 1.61, "stable_charges": [0, -1], "transition_levels": [{"charges": "0/-1", "above_valence_band_eV": 0.45, "below_conduction_band_eV": 1.16}]}, "structure": {"cell": {"a": 6.448, "b": 4.07, "c": 7.048, "beta": 91.22}, "sites": [["Y", "1a", 0, 0, 0], ["Y", "1f", 0, 0.5, 0.5], ["Cu", "2m", 0.3663, 0, 0.3397], ["Se", "2m", 0.2532, 0, 0.6718], ["Se", "2n", 0.2557, 0.5, 0.1711]], "relaxed_in": "r²SCAN", "starting_structure": "a calculated one from the Alexandria database"}, "ground_state": {"method": "r²SCAN", "program": "our DFT code", "energy_above_hull_meV_per_atom": 7, "magnetic_order": "none"}, "notes_on_the_results": {"notes": ["Charges from +1 to −1 were calculated, in a supercell of 48 atoms whose images lie 9.5 Å apart. There, at one mean-value k-point, away from Γ, VASP relaxed ten defect structures with PBEsol, and then, with r²SCAN, the best at each charge that the defect held. A relaxation stops, often at its first step in the second functional, once it is predicted to gain under 4 meV more in the first or 8 meV in the second, and that gain is counted. One that runs out of steps may have up to 50 meV left. The size correction (after Kumagai and Oba) uses a static permittivity of 11.6 to 17.1 by axis. Of two sites it is on the one that is lowest at a charge of −1, by 0.21 eV in PBEsol. Its other charges were started only there, and on another site its levels may differ.", "VASP then ran HSE06 on three of the defect's structures and on the perfect cell, with the atoms held. Those are the states that were stable in r²SCAN or might become so, and the hybrid hasn't tested any other charge. The valence-band top is the perfect cell's highest level, moved by r²SCAN's step from its k-point to the true top, and the gap of 1.6 eV is HSE06's by our DFT code.", "As the Fermi level rises through the gap, the defect's charge goes from 0 to −1. (0/−1) lies 0.45 eV above the valence-band top and 1.16 eV below the conduction-band bottom. No positive state was found to be stable in the gap.", "Counting from the valence-band top, the study from r²SCAN's energies, in the same gap, has (0/−1) at 0.66 eV. Not all of that study's levels are settled.", "At a charge of −1, it has 2 Cu at 2.36 Å and 3 Y at 2.75 to 2.84 Å, where Se had 2 Cu at 2.45 Å and 3 Y at 2.87 Å. At a charge of 0, with one unpaired electron and 32% of the atoms' spin on one As, it has 2 Cu at 2.35 Å and 3 Y at 2.84 to 2.89 Å, where Se had 2 Cu at 2.45 Å and 3 Y at 2.87 Å.", "In HSE06 some of the charge is in a band at a charge of +1, so that state is left out.", "Another form of this crystal is 4 meV per atom lower, so this one may be unstable to a distortion that this supercell can't hold."], "on_the_method": {"known_error": "Only two deep acceptors' levels were checked, which were 0.06 and 0.13 eV deeper than measured."}}, "run_times": {"this_property": ["Our DFT code, r²SCAN single point (8 atoms, 48 k-points): 9 s on 4 vCPUs (Intel Xeon).", "Our DFT code, HSE06 single point with band energies (8 atoms, 105 k-points, bands at 3 k-points): 3.4 min on 16 vCPUs (Intel Xeon).", "Our DFT code, r²SCAN single point with band energies (8 atoms, 96 k-points, bands at 4 k-points): 24 s on 4 vCPUs (Intel Xeon).", "Our DFT code, r²SCAN DFPT Γ-point phonons, permittivity and Born charges with their ground state (8 atoms, 128 k-points, 432-point k-mesh for the density and further k-points of its own for the field's response): 4.1 min on 16 vCPUs (Intel Xeon).", "pydefect, finite-size charge corrections, 13 runs: 2 to 4 s each on 4 vCPUs (AMD EPYC), summing to 34 s.", "Its runs, timed or not, include those on the perfect crystal, and the semilocal search for the defect's structures."]}}